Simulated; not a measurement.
{"formula": "RbSrRhF6", "space_group": "Imma", "property": "relaxed structure and formation energy", "method": {"name": "r²SCAN", "program": "dft", "known_error": "On oxides and halides in our tests, it missed measured formation enthalpies by 0.07 eV per atom and volumes by 1% on average. Its competing phases and elements may have used any of our builds. Put on one zero, their energies agreed within 0.13 meV per atom in nine of ten, but about one magnetic run in fifty ended in another state."}, "notes": ["A learned potential took the relaxation's first steps, and DFT finished it. No distortion of lower symmetry was looked for, except any that an order of spins or orbitals brings, so the crystal may be unstable against one.", "The hull is built from a list of measured and predicted phases of these elements, in the same method. Most of those were relaxed by a learned potential and then loosely by DFT, which in a few left the potential's cell as it was.", "In our tests the cohesive energies of 22 transition metals missed by 0.4 eV per atom on average, and a compound carries its elements' errors in proportion.", "A label such as F1 counts that element's sites, in the structure's order.", "The formation energy is relative to bcc Rb, fcc Sr (ferromagnetic in r²SCAN, unlike the real metal; the moments lower that metal by about 8 meV per Sr atom), fcc Rh and F₂ molecules.", "Our list of phases has no other structure of this formula, so none was compared.", "In our tests on compounds of Rh, Ir, Pd, Pt or Au with oxygen or a halogen, the gap in r²SCAN was typically 30 to 50% narrower than HSE06's, which may itself be too wide."], "values": {"formation_energy_eV_per_atom": -2.905, "energy_above_hull_meV_per_atom": 34, "cohesive_energy_eV_per_atom": 4.38, "band_gap_eV": 1.5, "gap_is_direct": false, "least_direct_gap_eV": 1.51, "density_g_per_cm3": 4.26, "volume_Å3_per_atom": 16.89, "magnetic_order": "none", "dimensions_of_bonding": 3, "is_polar": false, "nearest_neighbours_Å": {"Rh–F": 1.97, "Sr–F": 2.37, "Rb–F": 2.9}, "neighbours": {"Rb": "9 F (1 at 2.90, 4 at 3.03 and 4 at 3.06 Å)", "Sr": "8 F (2 at 2.37, 4 at 2.52 and 2 at 2.70 Å)", "Rh": "6 F (4 at 1.97 and 2 at 1.99 Å) [RhF₆ octahedron, angles 83 to 97°]", "F1": "2 Rh at 1.99 Å (135° apart) and 2 Sr at 2.70 Å", "F2": "2 Sr at 2.37 Å (116° apart) and 1 Rb at 2.90 Å", "F3": "1 Rh at 1.97 Å, 1 Sr at 2.52 Å and 2 Rb at 3.03 and 3.06 Å"}, "shortest_distances_of_other_pairs_Å": {"Rh–Rh": 3.68, "Sr–Rh": 3.74}, "lowest_mixture_of_other_formulas": [{"formula": "Sr2RhF7", "space_group": "P2_1/c", "share_of_atoms": 0.556, "formation_energy_eV_per_atom": -3.289, "structure_is_from": "the Materials Project"}, {"formula": "Rb2RhF5", "space_group": "P2_12_12_1", "share_of_atoms": 0.444, "formation_energy_eV_per_atom": -2.502, "structure_is_by_analogy": true}], "energy_above_that_mixture_meV_per_atom": 34}, "structure": {"cell": {"a": 7.366, "b": 8.04, "c": 10.269}, "sites": [["Rb", "4e", 0, 0.25, 0.5958], ["Sr", "4a", 0, 0, 0], ["Rh", "4c", 0.25, 0.25, 0.25], ["F", "4e", 0, 0.25, 0.1757], ["F", "4e", 0, 0.25, 0.8785], ["F", "16j", 0.2111, 0.0763, 0.3827]], "relaxed_in": "r²SCAN", "before_relaxation": {"source": "a calculated one from the Alexandria database", "space_group": "Imma", "cell": {"a": 7.524, "b": 8.133, "c": 10.469}, "sites": [["Rb", "4e", 0, 0.25, 0.5994], ["Sr", "4a", 0, 0, 0], ["Rh", "4c", 0.25, 0.25, 0.25], ["F", "4e", 0, 0.25, 0.1784], ["F", "4e", 0, 0.25, 0.8802], ["F", "16j", 0.2144, 0.0754, 0.3828]]}}, "notes_on_the_results": {"notes": ["Through its 8 F, Sr shares edges with 2 Sr and 4 Rh. Through its 6 F, Rh shares edges with 4 Sr, and corners with 2 Rh (Rh–F–Rh 135°). That count leaves out Rb.", "No moments survive from a start with parallel spins.", "The band gap is indirect, from the zone-boundary point k = (0, 0, 1) to Γ. The least direct gap lies at Γ. Here k is in the reciprocal axes of the conventional cell."]}, "run_times": {"relaxation_and_ground_state": ["The learned potential PET-MAD, first guess at the structure, which DFT may not use (18 atoms): 10 s on 4 vCPUs (AMD EPYC).", "r²SCAN single point, 2 runs (18 atoms): 14 s (3×3×3 k-mesh, spin-polarised) and 16 s (5×5×5 k-mesh) on 4 vCPUs (Intel Xeon).", "r²SCAN relaxation (18 atoms, 3×3×3 k-mesh, 5 steps): 8 s on 4 vCPUs (AMD EPYC).", "r²SCAN single point with band energies (18 atoms, 3×3×3 k-mesh, bands at 55 k-points): 11 s on 16 vCPUs (Intel Xeon).", "r²SCAN single point with band energies (18 atoms, 3×3×3 k-mesh, bands at 14 k-points): 11 s on 4 vCPUs (Intel Xeon).", "Together these used 6.9 vCPU-minutes."]}}